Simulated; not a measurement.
{"material": "Pt₃Sn(111) on Y₂Si₂O₇(110) (thortveitite structure)", "family": "metal films on oxides and halides", "design": {"metal": "Pt3Sn(111)", "substrate": "Y2Si2O7(110)"}, "interface": "Pt₃Sn(111) on Y₂Si₂O₇(110) (thortveitite structure)", "metal_structure": "L1₂", "model": "A clean film on a clean face, at 0 K. It is strained to a common cell with at least six of its atoms to a layer, and never to a smaller one or a multiple of that, even where the two lattices match, so it usually meets the face at many different sites. The work of adhesion is the work to part them, or twice the metal's surface energy if that is less. The contact angle follows from it by the Young–Dupré equation.", "method": "r²SCAN+rVV10 with PAW at 450 eV, in the DFT code. The learned potential PET-MAD searched for the face's reconstruction and the film's placing, and DFT relaxed the lowest that it found, with the ceramic's lower half held and the film's outer layers rigid. There is no dipole correction. Each material's crystal and surface energy, and an insulator's band edges, were calculated once beforehand, and aren't among this design's timed runs.", "check_against_measurements": {"summary": "The work of adhesion was compared with published wetting, mostly read at second hand (Harding 1970, Ogino 1973, Li 1992, Gladkikh 2015, and others). Nearly all is of liquid drops, whose works were divided by 0.78, the median ratio of the liquids' measured tensions to the calculated surface energies. On 46 pairs, changes were 0.73 J/m² off, against 0.84 for predicting none, but changes of substrate alone were no better than predicting none, and Fe, Co and Ni on silica came out about 1 J/m² too low. So the least change is supported only for a change of metal. A single contact angle, fitted to all pairs, does better, at 0.60. Pairs that reacted in the laboratory were left out, though some are allowed here, such as Ti on MgO. The angle was not scored, and the height and the barrier are unchecked. Three pairs that were found later, on Y₂O₃ and BaTiO₃, were missed by 0.4 to 0.6 J/m², and leave those figures nearly as they are. Only 16 of the listed crystals were compared, so the rest are unchecked, as are films of Sb, Bi and compounds.", "properties": {"work of adhesion": {"bar": "missed, with an error in a change of 0.73 J/m² where at most 0.45 was allowed, and 73% of signs right where 80% were needed", "least_change_taken_as_resolved": "0.8 J/m²"}}, "failed": {"a work of adhesion's change between two substrates": "an error in a change of 0.68 J/m², against a bar of 0.45 and 0.60 for predicting no change"}}, "known_limit": "The work to part is the strained film's, while the metal's surface energy is the unstrained one. The contact angle, the cap on the work of adhesion and any interface energy therefore mix the two, and may be biased where the strain changes the film's area by over 5%, as it does in this cell. The size of that bias wasn't calculated.", "warnings": ["The film is perfectly ordered, and none of its elements is let gather at a face. Its contact angle is only formal."], "work_of_adhesion_J_per_m2": 0.95, "work_to_part_J_per_m2": 0.95, "work_to_part_before_sides_relax_J_per_m2": 1.27, "work_to_part_by_PET_MAD_J_per_m2": 0.57, "given_back_as_sides_relax_J_per_m2": {"film": 0.07, "ceramic": 0.25}, "contact_angle_degrees": 116, "metal_surface_energy_J_per_m2": 1.71, "ceramic_surface_energy_mean_of_both_faces_J_per_m2": 1.31, "first_layer_above_highest_ceramic_atom_angstrom": 2.35, "first_layer_to_nearest_ceramic_atom": {"Pt–O": {"least_angstrom": 2.31, "mean_angstrom": 3.24, "film_atoms": 9, "film_atoms_near_the_least": 1, "near_means_within_angstrom": 0.35}, "Pt–Y": {"least_angstrom": 3.01, "mean_angstrom": 3.56, "film_atoms": 9, "film_atoms_near_the_least": 3, "near_means_within_angstrom": 0.35}, "Pt–Si": {"least_angstrom": 3.49, "mean_angstrom": 4.18, "film_atoms": 9, "film_atoms_near_the_least": 1, "near_means_within_angstrom": 0.35}, "Sn–O": {"least_angstrom": 2.13, "mean_angstrom": 2.5, "film_atoms": 3, "film_atoms_near_the_least": 2, "near_means_within_angstrom": 0.35}, "Sn–Y": {"least_angstrom": 3.41, "mean_angstrom": 3.64, "film_atoms": 3, "film_atoms_near_the_least": 2, "near_means_within_angstrom": 0.35}, "Sn–Si": {"least_angstrom": 3.21, "mean_angstrom": 3.61, "film_atoms": 3, "film_atoms_near_the_least": 2, "near_means_within_angstrom": 0.35}}, "in_the_top_angstrom_of_a_cell_of_the_bare_face": "2 O, 1 Y and 1 Si", "area_angstrom2": 79.3, "film_principal_strains": [0.0175, -0.0669], "angle_as_laid_between_film_shortest_in_plane_bond_and_face_shortest_repeat_degrees": 20.7, "k_mesh": [5, 2, 1], "electron_barrier_with_HSE06_edges_eV": 3.34, "ceramic_HSE06_gap_on_its_mesh_eV": 6.62, "barrier_range_over_the_middle_atoms_eV": 0.68, "barrier_definition": "The bulk's HSE06 conduction edge, lined up on the electrostatic potential at the slab's middle atoms, less the slab's r²SCAN+rVV10 Fermi level. The range is the span of those atoms' line-ups. That span is between single sites of a thin, relaxed slab, and isn't the mean's error. In 173 test designs the innermost atoms alone moved the mean by at most about 0.25 eV.", "bulk_HSE06_and_r2SCAN_edges_seconds_on_16_CPUs": 20, "crystals": ["Y₂Si₂O₇ is indexed in C2/m, with a = 6.875 Å, b = 8.963 Å, c = 4.717 Å, β = 101.7°, as DFT relaxed it. It started from the Crystallography Open Database's entry 2013549, which PET-MAD relaxed first.", "Pt₃Sn is indexed in Pm-3m, with a = 4.010 Å, as DFT relaxed it. It started from the Crystallography Open Database's entry 1523555, which PET-MAD relaxed first."], "structure_relaxed_by_PET_MAD": {"cell_angstrom": [[-0.699, 5.605, 0.0], [-14.151, 0.0, 0.0], [0.0, 0.0, 30.264]], "elements": ["O", "O", "O", "O", "O", "O", "Y", "Y", "Y", "Si", "Si", "Si", "O", "O", "O", "O", "O", "O", "O", "O", "O", "Si", "Si", "Si", "Y", "Y", "Y", "O", "O", "O", "O", "O", "O", "O", "O", "O", "O", "O", "O", "Y", "Y", "Y", "Si", "Si", "Si", "O", "O", "O", "O", "O", "O", "O", "O", "O", "Si", "Si", "Si", "Y", "Y", "Y", "O", "O", "O", "O", "O", "O", "Pt", "Pt", "Pt", "Pt", "Pt", "Pt", "Pt", "Pt", "Pt", "Sn", "Sn", "Sn", "Pt", "Pt", "Pt", "Pt", "Pt", "Pt", "Pt", "Pt", "Pt", "Sn", "Sn", "Sn", "Pt", "Pt", "Pt", "Pt", "Pt", "Pt", "Pt", "Pt", "Pt", "Sn", "Sn", "Sn", "Pt", "Pt", "Pt", "Pt", "Pt", "Pt", "Pt", "Pt", "Pt", "Sn", "Sn", "Sn"], "positions_angstrom": [[-7.64, 3.027, 5.726], [-2.923, 3.027, 5.726], [-12.356, 3.027, 5.726], [-4.449, 0.73, 5.5], [-13.883, 0.73, 5.5], [-9.166, 0.73, 5.5], [-6.667, 4.925, 6.073], [-1.95, 4.925, 6.073], [-11.384, 4.925, 6.073], [-8.317, 1.747, 6.428], [-3.6, 1.747, 6.428], [-13.034, 1.747, 6.428], [-7.196, 0.748, 7.148], [-2.479, 0.748, 7.148], [-11.913, 0.748, 7.148], [-9.236, 2.3, 7.691], [-4.519, 2.3, 7.691], [-13.953, 2.3, 7.691], [-6.013, 4.511, 8.093], [-1.296, 4.511, 8.093], [-10.73, 4.511, 8.093], [-5.144, 3.315, 8.805], [-0.427, 3.315, 8.805], [-9.861, 3.315, 8.805], [-6.802, 0.303, 9.303], [-2.085, 0.303, 9.303], [-11.519, 0.303, 9.303], [-8.688, 4.018, 9.692], [-3.972, 4.018, 9.692], [-13.405, 4.018, 9.692], [-6.093, 2.366, 9.723], [-1.376, 2.366, 9.723], [-10.81, 2.366, 9.723], [-8.198, 1.002, 10.89], [-3.502, 1.011, 10.893], [-12.92, 1.002, 10.859], [-6.375, 5.026, 11.094], [-1.679, 5.064, 11.107], [-11.062, 4.961, 11.002], [-7.55, 3.113, 11.417], [-2.855, 3.119, 11.388], [-12.294, 3.107, 11.378], [-9.158, 0.068, 11.821], [-4.445, 0.126, 11.895], [-13.862, 0.134, 11.867], [-9.016, 4.557, 12.674], [-4.304, 4.569, 12.686], [-13.738, 4.557, 12.63], [-5.017, 1.304, 12.895], [-0.18, 1.376, 12.86], [-9.864, 1.219, 12.748], [-7.087, 2.728, 13.602], [-2.377, 2.688, 13.522], [-11.586, 3.009, 13.524], [-5.955, 1.69, 14.195], [-1.194, 1.714, 14.111], [-10.711, 1.729, 14.033], [-8.336, 4.128, 14.792], [-3.522, 4.116, 14.731], [-12.949, 4.229, 14.7], [-9.624, 2.267, 15.116], [-5.074, 2.569, 15.251], [-0.415, 2.742, 15.136], [-6.521, 0.33, 14.817], [-1.718, 0.346, 14.723], [-11.632, 0.621, 14.684], [-12.233, 2.233, 17.792], [-8.114, 6.151, 17.769], [-17.171, 4.192, 17.714], [-15.24, 6.166, 17.872], [-10.324, 4.479, 17.535], [-19.446, 2.634, 17.477], [-12.923, 4.973, 17.658], [-7.895, 3.364, 17.729], [-17.766, 7.007, 17.747], [-14.82, 3.116, 17.27], [-10.522, 7.163, 17.114], [-19.79, 5.285, 17.624], [-14.365, 4.744, 20.146], [-9.449, 2.872, 20.087], [-19.341, 6.613, 20.087], [-16.456, 2.859, 20.122], [-12.199, 6.548, 20.116], [-7.268, 4.755, 20.133], [-13.938, 2.007, 20.122], [-9.718, 5.715, 20.087], [-18.958, 3.803, 19.963], [-16.838, 5.696, 20.063], [-11.854, 3.855, 19.947], [-6.921, 2.016, 19.976], [-16.223, 7.153, 22.449], [-11.273, 5.285, 22.449], [-20.474, 3.417, 22.449], [-13.398, 3.417, 22.449], [-9.147, 7.153, 22.449], [-18.348, 5.285, 22.449], [-15.873, 4.351, 22.449], [-10.923, 2.483, 22.449], [-20.823, 6.219, 22.449], [-13.748, 6.219, 22.449], [-8.798, 4.351, 22.449], [-17.998, 2.483, 22.449], [-12.456, 2.172, 24.764], [-8.206, 5.908, 24.764], [-17.407, 4.04, 24.764], [-15.281, 5.908, 24.764], [-10.331, 4.04, 24.764], [-19.532, 2.172, 24.764], [-12.806, 4.974, 24.764], [-7.856, 3.106, 24.764], [-17.756, 6.842, 24.764], [-14.932, 3.106, 24.764], [-10.681, 6.842, 24.764], [-19.882, 4.974, 24.764]]}, "structure_relaxed_by_DFT": {"cell_angstrom": [[-0.699, 5.605, 0.0], [-14.151, 0.0, 0.0], [0.0, 0.0, 30.264]], "elements": ["O", "O", "O", "O", "O", "O", "Y", "Y", "Y", "Si", "Si", "Si", "O", "O", "O", "O", "O", "O", "O", "O", "O", "Si", "Si", "Si", "Y", "Y", "Y", "O", "O", "O", "O", "O", "O", "O", "O", "O", "O", "O", "O", "Y", "Y", "Y", "Si", "Si", "Si", "O", "O", "O", "O", "O", "O", "O", "O", "O", "Si", "Si", "Si", "Y", "Y", "Y", "O", "O", "O", "O", "O", "O", "Pt", "Pt", "Pt", "Pt", "Pt", "Pt", "Pt", "Pt", "Pt", "Sn", "Sn", "Sn", "Pt", "Pt", "Pt", "Pt", "Pt", "Pt", "Pt", "Pt", "Pt", "Sn", "Sn", "Sn", "Pt", "Pt", "Pt", "Pt", "Pt", "Pt", "Pt", "Pt", "Pt", "Sn", "Sn", "Sn", "Pt", "Pt", "Pt", "Pt", "Pt", "Pt", "Pt", "Pt", "Pt", "Sn", "Sn", "Sn"], "positions_angstrom": [[-7.64, 3.027, 5.726], [-2.923, 3.027, 5.726], [-12.356, 3.027, 5.726], [-4.449, 0.73, 5.5], [-13.883, 0.73, 5.5], [-9.166, 0.73, 5.5], [-6.667, 4.925, 6.073], [-1.95, 4.925, 6.073], [-11.384, 4.925, 6.073], [-8.317, 1.747, 6.428], [-3.6, 1.747, 6.428], [-13.034, 1.747, 6.428], [-7.196, 0.748, 7.148], [-2.479, 0.748, 7.148], [-11.913, 0.748, 7.148], [-9.236, 2.3, 7.691], [-4.519, 2.3, 7.691], [-13.953, 2.3, 7.691], [-6.013, 4.511, 8.093], [-1.296, 4.511, 8.093], [-10.73, 4.511, 8.093], [-5.144, 3.315, 8.805], [-0.427, 3.315, 8.805], [-9.861, 3.315, 8.805], [-6.802, 0.303, 9.303], [-2.085, 0.303, 9.303], [-11.519, 0.303, 9.303], [-8.688, 4.018, 9.692], [-3.972, 4.018, 9.692], [-13.405, 4.018, 9.692], [-6.093, 2.366, 9.723], [-1.376, 2.366, 9.723], [-10.81, 2.366, 9.723], [-8.198, 1.004, 10.879], [-3.51, 1.017, 10.856], [-12.929, 1.014, 10.808], [-6.381, 5.032, 11.094], [-1.69, 5.084, 11.113], [-11.062, 4.962, 11.006], [-7.544, 3.108, 11.399], [-2.846, 3.111, 11.366], [-12.289, 3.102, 11.369], [-9.163, 0.083, 11.817], [-4.441, 0.136, 11.869], [-13.861, 0.163, 11.835], [-9.012, 4.587, 12.686], [-4.294, 4.579, 12.654], [-13.734, 4.592, 12.603], [-4.984, 1.333, 12.867], [-0.124, 1.451, 12.813], [-9.881, 1.259, 12.715], [-7.098, 2.672, 13.587], [-2.376, 2.655, 13.502], [-11.587, 3.036, 13.534], [-5.915, 1.688, 14.179], [-1.15, 1.728, 14.073], [-10.694, 1.761, 14.024], [-8.282, 4.119, 14.759], [-3.484, 4.141, 14.676], [-12.978, 4.274, 14.654], [-9.584, 2.263, 15.1], [-5.07, 2.621, 15.224], [-0.42, 2.762, 15.129], [-6.399, 0.291, 14.812], [-1.586, 0.311, 14.649], [-11.595, 0.64, 14.688], [-12.202, 2.186, 17.72], [-8.075, 6.133, 17.74], [-17.172, 4.145, 17.648], [-15.208, 6.079, 17.776], [-10.281, 4.436, 17.564], [-19.4, 2.468, 17.518], [-12.862, 4.919, 17.612], [-7.812, 3.338, 17.704], [-17.703, 6.947, 17.708], [-14.799, 3.067, 17.277], [-10.477, 7.144, 17.091], [-19.759, 5.181, 17.556], [-14.433, 4.758, 20.094], [-9.53, 2.882, 20.018], [-19.436, 6.691, 19.982], [-16.507, 2.843, 20.09], [-12.246, 6.517, 20.061], [-7.306, 4.721, 20.107], [-13.984, 2.003, 20.03], [-9.751, 5.71, 20.06], [-18.957, 3.875, 19.937], [-16.892, 5.706, 20.014], [-11.934, 3.812, 19.922], [-7.018, 1.992, 19.996], [-16.271, 7.177, 22.408], [-11.321, 5.309, 22.408], [-20.522, 3.44, 22.408], [-13.446, 3.441, 22.408], [-9.196, 7.177, 22.408], [-18.396, 5.309, 22.408], [-15.921, 4.375, 22.408], [-10.971, 2.506, 22.408], [-20.871, 6.243, 22.408], [-13.796, 6.243, 22.408], [-8.846, 4.375, 22.408], [-18.047, 2.506, 22.408], [-12.505, 2.195, 24.722], [-8.254, 5.932, 24.722], [-17.455, 4.063, 24.722], [-15.329, 5.932, 24.723], [-10.379, 4.063, 24.723], [-19.58, 2.195, 24.723], [-12.854, 4.997, 24.723], [-7.904, 3.129, 24.723], [-17.804, 6.866, 24.723], [-14.98, 3.129, 24.723], [-10.729, 6.866, 24.723], [-19.93, 4.997, 24.723]]}, "run_times": ["search of a film's placings with PET-MAD (114 atoms): 88 s on 16 vCPUs (Intel Xeon).", "r²SCAN+rVV10 relaxation of a slab, 5 runs (48 to 114 atoms): 70 to 835 s each on 16 vCPUs (AMD EPYC, Intel Xeon).", "r²SCAN+rVV10 levels of a slab (114 atoms): 111 s on 16 vCPUs (Intel Xeon)."]}